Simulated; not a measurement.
{"material": "amorphous Sn₄₇In₂₃Ga₂₀Zn₁₀ oxide", "family": "amorphous oxide semiconductors", "design": {"base": "Sn", "second": "Ga", "second_percent": 20, "third": "Zn", "third_percent": 10, "fourth": "In", "fourth_percent": 23}, "nominal_atomic_percent": {"Ga": 7.45, "In": 8.57, "O": 62.76, "Sn": 17.5, "Zn": 3.72}, "method": "One cell of this glass, which learned potentials quenched from the melt and DFT then relaxed. One cell's values scatter about the glass's. Springs kept the hot anions from pairing. So fast a quench leaves more disorder than a real glass has, and the composition may really crystallise or unmix. VASP then calculated the cells in r²SCAN+rVV10 at one k-point, without spin. A cell counts as relaxed if no force is over 0.15 eV/Å. A learned potential proposes how the ions follow a strain or a field, and directions in which it slides are pinned. That can leave one cell's modulus a fifth too high. The moduli are Voigt's averages, an upper bound. Neighbours are counted within 1.32 times the cation's usual distance to its three nearest anions, and their means are over the cations. The mean bond length averages each kind of bond's median. The formation energy is from the elements' crystals and molecules, whose runs had their own cutoff and k-meshes, with no correction. The electrons' responses are plain r²SCAN's. ε∞ is from our DFT code, by perturbation theory on a 3×3×3 mesh, with the cells as VASP had relaxed them. The ions' part of κ is VASP's, with Born charges from a finite field at one k-point. The spectrum is VASP's, of independent electrons on a 3×3×3 mesh, with the empty bands raised by HSE06's shift. Tauc's line is fitted where α is 30,000 to 200,000 per cm, and no gap is given where it ends well below the cells' lowest transitions. The index is at 633 nm, from our DFT code's ε∞, with that spectrum's dispersion.", "check_against_measurements": {"summary": "Against measurements on dense films and bulk glasses of oxides and oxynitrides, this method's mean error, and its root-mean-square error in a change, were: density 1% low and 5% (45 cases); Young's modulus 18% low and 21% (29 cases); index 1% high and 3% (34 cases); dielectric constant κ 3% low and 37% (76 cases); Tauc gap 13% low and 23% (31 cases, and 1 with no value). Over amorphous materials of all sorts, they were 1% high and 2% for 50 bond lengths, and 1% high and 13% for 53 coordination numbers. No formation energy or thermal conductivity was compared. Those cases had ε∞ from VASP's finite field at one k-point, so the index and κ with our DFT code's ε∞ haven't been compared with measurements.", "properties": {"density": {"bar": "met", "least_change_taken_as_resolved": "12%"}, "Young's modulus": {"bar": "missed, with an error in a change of 21% (23% among films), against a bar of 11% and 64% for predicting no change", "least_change_taken_as_resolved": "26%"}, "refractive index": {"bar": "missed, with an error in a change of 4.1% among films, against a bar of 3.5% and 19% for predicting no change", "least_change_taken_as_resolved": "7%"}, "dielectric constant κ": {"bar": "missed, with an error in a change of 37% (45% among films), against a bar of 15% and 90% for predicting no change", "least_change_taken_as_resolved": "57%"}, "mean bond length": {"bar": "missed, with an error in a change of 2.7% among films, against a bar of 2% and 22% for predicting no change", "least_change_taken_as_resolved": "4%"}, "mean coordination number": {"bar": "missed, with an error in a change of 13% (15% among films), against a bar of 10% and 69% for predicting no change", "least_change_taken_as_resolved": "17%"}}}, "atoms_in_the_cell": {"Ga": 8, "In": 8, "O": 62, "Sn": 17, "Zn": 4}, "density_g_per_cm3": 6.0, "youngs_modulus_gpa": 109.947, "mean_coordination": 5.189, "mean_bond_length_angstrom": 2.034, "formation_energy_ev_per_atom": -1.768, "static_dielectric_constant": 12.048, "refractive_index": 2.069, "tauc_gap_ev": 2.278, "bulk_modulus_gpa": 96.096, "shear_modulus_gpa": 41.987, "electronic_dielectric_constant": 4.062, "hse06_gap_between_levels_at_gamma_ev": 1.819, "failures": [], "structure_from_the_learned_potential": {"cubic_cell_side_angstrom": 10.978, "positions_angstrom": {"Ga": [[3.566, 10.01, 8.761], [7.795, 8.794, 4.622], [9.029, 1.807, 8.752], [10.133, 2.579, 0.853], [6.265, 4.67, 7.882], [2.785, 8.86, 5.839], [4.289, 10.633, 0.905], [4.014, 6.654, 7.611]], "In": [[5.512, 4.455, 2.272], [2.035, 0.018, 3.188], [8.291, 4.79, 0.136], [3.378, 7.553, 2.647], [9.51, 10.325, 7.04], [10.882, 8.477, 3.8], [10.911, 4.453, 8.765], [6.227, 1.456, 7.605]], "O": [[6.997, 7.794, 0.091], [2.238, 9.826, 7.298], [1.053, 1.976, 3.349], [0.917, 5.764, 10.035], [2.489, 1.921, 6.814], [10.134, 2.878, 7.56], [6.091, 10.717, 0.688], [10.472, 0.436, 8.687], [9.595, 3.285, 10.134], [1.978, 3.314, 9.439], [9.023, 2.598, 4.71], [4.342, 1.71, 10.726], [9.361, 5.469, 7.609], [7.253, 3.466, 6.964], [0.009, 6.825, 2.373], [4.043, 9.587, 2.547], [3.386, 4.181, 5.725], [0.066, 10.234, 2.663], [4.527, 4.502, 0.331], [0.404, 1.347, 0.255], [2.332, 0.423, 9.285], [1.245, 4.707, 7.117], [6.803, 4.744, 9.656], [2.777, 7.047, 6.281], [2.441, 6.78, 0.861], [3.656, 3.307, 2.923], [6.636, 9.083, 3.209], [9.938, 4.22, 1.651], [4.056, 9.472, 10.457], [9.522, 9.064, 5.338], [5.237, 6.593, 2.428], [9.705, 8.374, 8.04], [8.832, 5.499, 5.024], [7.74, 5.595, 2.04], [2.689, 0.479, 1.29], [0.127, 0.311, 5.922], [7.129, 9.029, 8.702], [6.001, 3.713, 4.109], [0.295, 4.517, 4.153], [4.419, 8.328, 8.111], [5.645, 1.558, 5.653], [8.836, 9.911, 10.83], [7.418, 7.707, 6.125], [1.758, 3.678, 0.913], [6.888, 10.195, 5.541], [9.15, 1.15, 1.447], [0.121, 7.021, 5.413], [3.636, 0.732, 4.296], [1.981, 8.917, 4.143], [8.216, 0.854, 7.331], [8.723, 7.628, 3.294], [5.122, 10.716, 7.935], [4.942, 3.222, 8.3], [2.485, 5.807, 3.555], [5.581, 6.036, 7.029], [3.401, 5.394, 8.773], [9.477, 6.647, 10.677], [0.498, 9.019, 0.033], [6.857, 3.189, 1.035], [7.196, 1.88, 9.472], [4.573, 9.083, 5.409], [6.359, 0.956, 3.162]], "Sn": [[10.431, 10.584, 0.761], [2.74, 5.094, 10.676], [0.427, 7.126, 0.428], [6.994, 7.513, 2.038], [1.639, 5.645, 5.394], [1.234, 0.634, 7.594], [5.728, 3.063, 10.327], [9.554, 5.553, 3.151], [8.619, 8.26, 9.801], [2.343, 1.788, 10.796], [9.006, 3.887, 6.239], [1.751, 3.842, 2.889], [5.982, 9.051, 7.014], [2.97, 3.64, 7.66], [9.344, 7.111, 6.456], [5.32, 10.506, 4.091], [4.323, 2.677, 4.708]], "Zn": [[7.18, 2.145, 4.42], [7.223, 1.05, 1.422], [6.019, 9.421, 10.255], [10.674, 1.666, 4.632]]}}, "structure_relaxed_by_dft": {"cubic_cell_side_angstrom": 10.953, "positions_angstrom": {"Ga": [[3.546, 9.991, 8.739], [7.781, 8.783, 4.602], [9.016, 1.81, 8.746], [10.113, 2.575, 0.864], [6.257, 4.663, 7.852], [2.764, 8.847, 5.824], [4.283, 10.602, 0.908], [4.005, 6.634, 7.578]], "In": [[5.5, 4.446, 2.279], [2.016, 0.022, 3.186], [8.276, 4.782, 0.139], [3.367, 7.535, 2.658], [9.478, 10.294, 7.032], [10.849, 8.463, 3.786], [10.894, 4.442, 8.755], [6.226, 1.442, 7.592]], "O": [[6.973, 7.743, 0.08], [2.211, 9.81, 7.285], [1.035, 1.968, 3.315], [0.929, 5.773, 9.996], [2.46, 1.933, 6.775], [10.148, 2.86, 7.535], [6.089, 10.672, 0.674], [10.443, 0.419, 8.686], [9.577, 3.282, 10.11], [1.968, 3.308, 9.414], [9.004, 2.603, 4.674], [4.34, 1.711, 10.714], [9.339, 5.451, 7.604], [7.258, 3.447, 6.952], [0.005, 6.807, 2.364], [4.026, 9.561, 2.549], [3.378, 4.183, 5.708], [0.047, 10.223, 2.666], [4.523, 4.494, 0.335], [0.406, 1.348, 0.243], [2.333, 0.452, 9.253], [1.248, 4.708, 7.114], [6.793, 4.745, 9.632], [2.755, 7.033, 6.264], [2.445, 6.772, 0.868], [3.644, 3.288, 2.912], [6.607, 9.063, 3.195], [9.938, 4.221, 1.653], [4.027, 9.435, 10.436], [9.505, 9.045, 5.334], [5.216, 6.577, 2.427], [9.694, 8.342, 8.031], [8.797, 5.485, 5.015], [7.724, 5.582, 2.043], [2.679, 0.482, 1.294], [0.127, 0.297, 5.9], [7.119, 8.997, 8.671], [5.985, 3.714, 4.115], [0.282, 4.494, 4.164], [4.401, 8.311, 8.086], [5.626, 1.548, 5.646], [8.824, 9.847, 10.833], [7.399, 7.688, 6.108], [1.758, 3.682, 0.907], [6.871, 10.182, 5.53], [9.126, 1.141, 1.447], [0.11, 6.995, 5.391], [3.612, 0.725, 4.3], [1.964, 8.898, 4.128], [8.21, 0.869, 7.297], [8.706, 7.623, 3.277], [5.11, 10.69, 7.913], [4.937, 3.21, 8.271], [2.468, 5.789, 3.539], [5.578, 6.029, 6.976], [3.42, 5.38, 8.762], [9.468, 6.624, 10.661], [0.542, 9.016, 0.06], [6.851, 3.185, 1.04], [7.192, 1.87, 9.47], [4.559, 9.052, 5.391], [6.329, 0.959, 3.146]], "Sn": [[10.413, 10.568, 0.757], [2.743, 5.097, 10.656], [0.436, 7.118, 0.427], [6.966, 7.492, 2.03], [1.629, 5.625, 5.382], [1.216, 0.646, 7.574], [5.722, 3.062, 10.305], [9.534, 5.539, 3.152], [8.594, 8.22, 9.778], [2.343, 1.793, 10.779], [9.007, 3.868, 6.222], [1.738, 3.831, 2.886], [5.969, 9.019, 6.991], [2.966, 3.632, 7.642], [9.322, 7.089, 6.444], [5.298, 10.486, 4.08], [4.309, 2.67, 4.702]], "Zn": [[7.164, 2.142, 4.415], [7.195, 1.058, 1.4], [5.99, 9.376, 10.214], [10.633, 1.64, 4.602]]}}, "run_times": ["r²SCAN response to a field in our DFT code, 4 runs (99 to 102 atoms): 29 to 35 s each on one H100."]}